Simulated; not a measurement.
{"formula": "Na2InCrO4", "space_group": "P2/m", "property": "effective masses", "method": {"name": "r²SCAN+U without spin–orbit coupling or phonons, as the bare bands' conductivity masses, averaged over each edge's carriers at 300 K", "program": "The DFT code and BoltzTraP2 26.3.1"}, "notes": ["A carrier's mass is the harmonic mean over directions.", "The distance to the next band is the least at one k-point, among the states within 0.1 eV of the edge.", "Spin–orbit coupling on its heavy atoms can change the masses markedly.", "The moments are held in their order, which a real crystal may have lost at 300 K. Another order, even of nearly the same energy, can halve or double a heavy mass.", "Values are capped at 50 mₑ. A heavier mass is only rough, and the interpolation's noise can make it far too light.", "These masses can depend strongly on the U, and with the same U two codes differed by a quarter in one of our tests. Real carriers in such a crystal may hop as small polarons, which are left out.", "The remaining notes are on the crystal's structure and ground state.", "In our tests on oxides, the gap in r²SCAN with a U missed measured ones by 0.5 eV on average, and was about as often too wide as too narrow.", "r²SCAN+U can choose the wrong magnetic order, or give one to a crystal that really has none."], "caution": "Some of these results are doubtful; see the notes after them.", "structure": {"cell": {"a": 5.415, "b": 3.117, "c": 5.663, "beta": 108.69}, "sites": [["Na", "1a", 0, 0, 0], ["Na", "1e", 0.5, 0.5, 0], ["In", "1f", 0, 0.5, 0.5], ["Cr", "1g", 0.5, 0, 0.5], ["O", "2m", 0.2547, 0, 0.7097], ["O", "2n", 0.2831, 0.5, 0.2985]], "relaxed_in": "r²SCAN+U (U = 1 eV on Cr)", "starting_structure": "a calculated one from the Alexandria database"}, "values": {"electron_mass_mₑ": 0.42, "electron_masses_by_direction_mₑ": {"at 2° from a": 0.35, "along b": 0.42, "at 2° from the normal to the ab plane": 0.5}, "electron_density_of_states_mass_mₑ": 0.41, "effective_density_of_conduction_states_at_300_K_per_cm3": 6.6e+18, "distance_to_the_next_conduction_band_of_its_spin_eV": 0.18, "hole_mass_mₑ": 9.4, "hole_masses_by_direction_mₑ": {"along b": 4.0, "at 7° from [101]": 18, "at 5° from [10−1]": "over 50"}, "hole_density_of_states_mass_mₑ": 13, "effective_density_of_valence_states_at_300_K_per_cm3": 1.2e+21, "distance_to_the_next_valence_band_of_its_spin_eV": 0.0}, "ground_state": {"method": "r²SCAN+U", "program": "dft", "energy_above_hull_meV_per_atom": 42, "magnetic_order": "antiferromagnetic"}, "notes_on_the_results": {"notes": ["Holes: 4.01 mₑ along b, 18.3 at 7° from [101] and 73 at 5° from [10−1], with a harmonic mean of 9.43. Their density-of-states mass, with all bands and valleys, is 13.5 mₑ. At the edge's own wavevector, the next band of its spin lies 0.04 eV lower. Among the states within 0.1 eV of the edge, that vertical distance falls to zero.", "The magnetic cell is twice as large as the crystal's primitive cell. That folds the bands, so the next band can be the same one, brought from another wavevector."], "on_the_method": {"known_error": "We have no test on magnets or on bands as narrow as its holes', whose masses depend strongly on the functional and the U, and whose real carriers often hop as small polarons."}}, "run_times": {"this_property": ["r²SCAN+U single point with band energies, 5 runs (16 atoms, 192 k-points, spin-polarised): from 23 s (bands at 84 k-points) to 52 s (bands at 320 k-points) on 16 vCPUs (Intel Xeon), summing to 3.3 min.", "BoltzTraP2, band interpolation and Boltzmann transport (16 atoms, 10 bands, 607 irreducible k-points): 10 s on 4 vCPUs (AMD EPYC).", "Together these used 54 vCPU-minutes."]}}